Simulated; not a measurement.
{"formula": "Bi2Te3", "space_group": "R-3m", "property": "the cohesive energy, and the share of it that comes from correlation", "method": {"name": "AFQMC on cohesion, starting from the crystal as relaxed in r²SCAN+rVV10", "program": "Our DFT code; VASP 6.6.1", "as_run": ["Our DFT code calculated the energy by auxiliary-field quantum Monte Carlo (AFQMC) for the structure that r²SCAN+rVV10 relaxed, in a supercell of 20 atoms at one k-point, with a basis made from PBEsol's orbitals. VASP carried it to the infinite crystal by the random-phase approximation (RPA) on Hartree–Fock orbitals."], "by_quantity": ["cohesive energy: AFQMC"], "in_general": "Auxiliary-field quantum Monte Carlo (AFQMC), without a constraint, in a supercell of up to 168 electrons, carried to the infinite crystal by Hartree–Fock and the random-phase approximation (RPA). It leaves out vibrations and spin–orbit coupling. Our DFT code does the random walk, with harder atomic datasets than a ground state's, at their own cutoff. VASP gives Hartree–Fock and the RPA. Our own scripts choose the supercells, extrapolate in the basis and the k-mesh, and add the parts.", "caveats": ["The error is judged from tests against measurements, the walk's noise and the supercell's shape."]}, "notes": ["Our DFT code calculated the energy by auxiliary-field quantum Monte Carlo (AFQMC) for the structure that r²SCAN+rVV10 relaxed, in a supercell of 20 atoms at one k-point, with a basis made from PBEsol's orbitals. VASP carried it to the infinite crystal by the random-phase approximation (RPA) on Hartree–Fock orbitals.", "The error is judged from tests against measurements, the walk's noise and the supercell's shape. Much of it cancels between two forms of one formula, whose corrections have differed by about 0.02 eV per atom in our runs. The walk had 364 orbitals, and was carried to a complete basis by walking with more for each electron in a cell of 5 atoms."], "caution": "Some of these results are doubtful; see the notes after them.", "structure": {"cell": {"a": 4.393, "c": 31.47}, "sites": [["Bi", "6c", 0, 0, 0.3982], ["Te", "3a", 0, 0, 0], ["Te", "6c", 0, 0, 0.2141]], "relaxed_in": "r²SCAN+rVV10", "starting_structure": "a measured one from the Crystallography Open Database"}, "values": {"cohesive_energy_by_AFQMC_in_eV_per_atom": 2.76, "correction_by_AFQMC_to_the_cohesive_energy_in_eV_per_atom": -0.03, "share_of_the_cohesive_energy_that_comes_from_correlation_in_%": 85}, "notes_on_the_results": {"notes": ["Cohesive energy by AFQMC: 2.76 ± 0.12 eV per atom, from free atoms that are calculated in the same way, without zero-point motion.", "r²SCAN+rVV10 itself gives 2.79 eV per atom, so the correction by AFQMC is −0.03 ± 0.12.", "That correction is no more than its error, so it doesn't settle whether the two methods disagree.", "On the same structure, Hartree–Fock gives 0.41 eV per atom, and with the RPA's correlation on its orbitals it gives 2.14. The walk adds 0.62 to that, since the RPA overstates the free atoms' correlation more than the crystal's. So correlation gives 85 ± 1% of the cohesive energy.", "All of these leave out spin–orbit coupling, which lowers a free atom of Bi or Te. That would make a measured cohesive energy lower by up to 0.52 eV per atom, which the error doesn't include."], "on_the_method": {"uncertainty_of_the_calculation": {"cohesive energy": "0.12 eV per atom"}}}, "run_times": {"this_calculation": ["Our DFT code, PBEsol ground state (5 atoms, 32 k-points): 3 s on 4 vCPUs (Intel Xeon).", "Our DFT code, free-projection AFQMC energy with its PBEsol orbitals, 2 runs (1 k-point): 51 min (5 atoms, 28 correlated electrons, 322 orbitals, statistical error of 2.1 meV per atom) and 2.5 h (20 atoms, 112 correlated electrons, 364 orbitals, statistical error of 0.7 meV per atom) on 32 vCPUs.", "Our DFT code, free-projection AFQMC energy with its PBEsol orbitals, 2 runs (5 atoms, 1 k-point, 28 correlated electrons): 4.3 min (91 orbitals, statistical error of 1.4 meV per atom) and 19 min (168 orbitals, statistical error of 1.3 meV per atom) on 16 vCPUs (Intel Xeon)."]}}